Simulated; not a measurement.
{"formula": "CaMgSi", "space_group": "Pnma", "property": "surface energy and band edges", "of": {"face": "(1 0 0)", "termination": "Ca, with Mg at 0.93 Å beneath it as cut"}, "method": {"name": "r²SCAN on a slab, with HSE06 for the band edges that are marked so", "program": "dft", "known_error": "In our tests on ten faces, ionisation energies were on average 0.4 eV off in HSE06 and 0.8 in r²SCAN, and up to 1.1 and 1.7 too low (MgO), and seven faces' affinities 0.3 and 0.4 eV off on average, and up to 0.9 and 1.2; the surface energy is untested."}, "notes": ["The slab is bare and stoichiometric. A learned potential (PET-OMat) chose its cut and starting positions, from which r²SCAN relaxed it, with its middle held. A reconstruction may have been missed."], "caution": "The crystal's structure or ground state is in some doubt; see the notes after the results.", "values": {"surface_energy_J_per_m2": 0.91, "ionisation_energy_eV": 2.01, "electron_affinity_eV": 1.86, "ionisation_energy_hse06_eV": 2.09, "electron_affinity_hse06_eV": 1.8, "gap_at_face_eV": 0.16, "tensile_surface_stress_averaged_over_directions_N_per_m": 0.7, "outer_atoms_move_out_from_slab_middle_A": {"Ca": -0.25}}, "structure": {"cell": {"a": 7.473, "b": 4.426, "c": 8.272}, "sites": [["Ca", "4c", 0.0189, 0.25, 0.1811], ["Mg", "4c", 0.1435, 0.25, 0.5639], ["Si", "4c", 0.271, 0.25, 0.8861]], "relaxed_in": "r²SCAN", "starting_structure": "a measured one from the Crystallography Open Database", "slab": {"atoms": 36, "thickness_A": 22.4, "surface_cell": {"a": 4.43, "b": 8.27, "gamma": 90.0}}}, "ground_state": {"method": "r²SCAN", "program": "dft", "energy_above_hull_meV_per_atom": 0, "magnetic_order": "none"}, "notes_on_the_results": {"notes": ["The cut breaks 16.4 Ca–Mg (3.29 to 3.46 Å), 10.9 Ca–Si (3.15 Å), 5.5 Ca–Ca (3.74 Å), 5.5 Mg–Mg (3.26 Å) and 5.5 Mg–Si (2.81 Å) bonds per nm², for the two new faces together.", "The Ca–Mg, Ca–Ca and Mg–Mg pairs were taken for bonds by their distances alone. Here those atoms are at most weakly bonded to each other, so those pairs are better read as contacts.", "The remaining notes are on the crystal's structure and ground state.", "Learned potentials relaxed some other structures of this formula and put them higher, and DFT didn't calculate them, so one may still be lower.", "In r²SCAN, a gap as narrow as this crystal's is often half the real one, or less."]}, "run_times": {"this_property": ["The learned potential PET-OMat, first guess at the structure, which DFT may not use (12 atoms): 7 s on 4 vCPUs (Intel Xeon).", "The learned potential PET-OMat, screening and relaxations of candidate slabs, 3 runs (at most 128 atoms): from 35 s (1 face) to 5.6 min (13 faces) on 16 vCPUs, summing to 6.8 min.", "r²SCAN relaxation in a fixed cell, 6 runs (cell with vacuum): from 12 s (24 atoms, 15 k-points, 5 steps) to 28 s (36 atoms, 15 k-points, 4 steps) on 16 vCPUs (AMD EPYC), summing to 2.0 min.", "r²SCAN single point, 5 runs (cell with vacuum): from 10 s (24 atoms, 21 k-points) to 32 s (36 atoms, 28 k-points) on 16 vCPUs (AMD EPYC), summing to 86 s.", "r²SCAN single point, 7 runs: from 13 s (12 atoms, 140 k-points) to 54 s (24 atoms, 28 k-points, cell with vacuum) on 4 vCPUs (AMD EPYC), summing to 2.9 min.", "r²SCAN single point with band energies, 3 runs (36 atoms, cell with vacuum): from 29 s (21 k-points, bands at 21 k-points) to 78 s (28 k-points, bands at 26 k-points) on 16 vCPUs (AMD EPYC), summing to 2.4 min.", "r²SCAN single point with band energies, 2 runs (12 atoms, bands at 1 k-point): 8 s (54 k-points) and 9 s (72 k-points) on 4 vCPUs (AMD EPYC).", "HSE06 single point with band energies, 3 runs (12 atoms, 54 k-points): from 25 s (bands at 1 k-point) to 32 s (bands at 4 k-points) on 16 vCPUs (AMD EPYC), summing to 84 s.", "HSE06 single point, 3 runs (24 atoms, cell with vacuum): from 4.8 min (12 k-points) to 5.5 min (8 k-points) on 16 vCPUs (AMD EPYC), summing to 16 min.", "Together these used 8.1 vCPU-hours.", "These runs were for 3 cuts of its faces together."]}}